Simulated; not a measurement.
{"formula": "Ag2CdSnTe2Se2", "space_group": "Fmm2", "property": "lattice thermal conductivity", "of": {"temperature_K": 300}, "method": {"name": "the phonons' Boltzmann equation with three-phonon, four-phonon and isotope scattering but none by electrons, and wave-like tunnelling between branches, on forces from r²SCAN+rVV10", "program": "The DFT code, phono3py 4.13 and FourPhonon 1.3, with our own scripts for the force constants", "known_error": "In our tests near 300 K, some in PBEsol, crystals that were too anharmonic for this method or had imaginary modes came out at 0.3 to 4 times the measured value."}, "notes": ["Te and Se are ordered here on sites with like surroundings, over which a real sample may mix them at random. The conductivity is the ordered model's. Scattering by disorder is left out, so the disordered alloy's may be several times lower, above all where it mixes unlike masses.", "The supercells' electrons are smeared by 0.2 eV, which weakens any anomaly that comes from the Fermi surface.", "Wavevectors q are in the reciprocal axes of the conventional cell.", "The values leave out spin–orbit coupling.", "The remaining notes are on the crystal's structure and ground state.", "r²SCAN+rVV10 puts Cu's and Ag's filled d levels too high, so such a compound's gap is typically 0.6 to 1.1 eV too narrow, and can close."], "caution": "Some of these results are doubtful; see the notes after them.", "structure": {"cell": {"a": 8.651, "b": 8.917, "c": 12.577}, "sites": [["Ag", "8b", 0.25, 0.25, 0], ["Cd", "4a", 0, 0, 0.227], ["Sn", "4a", 0, 0, 0.733], ["Te", "8c", 0, 0.2483, 0.8635], ["Se", "8d", 0.2396, 0, 0.6099]], "relaxed_in": "r²SCAN+rVV10", "starting_structure": "a calculated one from the Open Quantum Materials Database"}, "values": {"conductivity_W_per_m_K": null}, "ground_state": {"method": "r²SCAN+rVV10", "program": "dft", "energy_above_hull_meV_per_atom": 49, "magnetic_order": "none"}, "notes_on_the_results": {"notes": ["The conductivity isn't settled, since at 300 K the calculated widths of its phonons are on average 8.3% of their frequencies, and we trust this perturbation theory only up to 8%. Without four-phonon scattering, whose calculated rates are unsure once they are so high, the mean width would be 5.4%. The fitted force constants give no imaginary phonon.", "The solution itself came to 0.61 W/(m K), as a mean over directions. That and the figures below may be far off, and count as no values. In our tests, crystals that were too anharmonic mostly came out at 0.4 to 0.9 times their measured conductivities, but CuI at 4 times. The force constants were fitted to the forces in 178 randomly displaced supercells, without the long-range forces of Born charges, which need a gap.", "By direction, the solution came to 0.75 W/(m K) along a, 0.61 along b and 0.48 along c.", "In r²SCAN+rVV10 the crystal has no gap, or one of under 0.1 eV. Heat that electrons carry, which is most of a good metal's, is left out, and so is their scattering of phonons. In our test, InAs, InSb and black phosphorus, whose calculated gaps are under 0.1 eV, came within 13% of their measured conductivities. Cu, TiC and θ-TaN came within 15% of the lattice's part in published calculations that have that scattering, but W was 4 times as high. Al was about 2 to 3.5 times as high as published even without it. TiN, HfN, TaC and NbC, which were checked for their high values, were 4 to 9 times as high as published lattice parts.", "The heat capacity is 1.33 MJ/(m³ K). In displacements as large as classical thermal motion's, the cubic forces are 24% of the harmonic ones. The strongest bonds set that figure, which says little of a loosely held atom. Over all the modes, most of which carry little heat, the phonons' widths are on average 8.3% of their frequencies, and would be 5.4% without four-phonon scattering. Four-phonon collisions make 37% of the scattering of those that carry the heat.", "Half of the heat is carried by phonons below 25 cm⁻¹, and nine tenths below 83, in a spectrum that reaches 218 and whose widest gap runs from 192 to 204. Half is carried by free paths of over 5.3 nm, in modes that hold 1.7% of the heat capacity. Half is carried by phonons that are faster than 1.3 km/s, and half by those that live longer than 4.1 ps. These medians follow whichever modes still carry the heat, so more scattering can raise them.", "By frequency, in steps of 10 cm⁻¹ from zero, the shares of the heat are 19, 25, 10, 10, 7, 5, 6, 7, 6 and 4%, with 3% above 100. By branch, counted from the lowest at each wavevector, the first 6 carry 19, 24, 9, 4, 4 and 6%, and the other 18 together 33%.", "These are the 8 modes with the largest shares of the heat on this mesh of 1,260 wavevectors, each with its number of equivalent wavevectors, its frequency, speed and lifetime, and their joint share: branch 3 at q = (0, 0, 1/5), ×2, 17 cm⁻¹, 3.1 km/s, 33 ps, 3.5%; branch 2 at q = (1/9, 0, 0), ×2, 7 cm⁻¹, 1.7 km/s, 120 ps, 2.9%; branch 1 at q = (1/9, 0, 0), ×2, 4 cm⁻¹, 1.00 km/s, 300 ps, 2.5%; branch 1 at q = (1/9, 1/7, 1/5), ×8, 9 cm⁻¹, 1.1 km/s, 54 ps, 2.2%; branch 2 at q = (0, 0, 1/5), ×2, 9 cm⁻¹, 1.5 km/s, 79 ps, 2.0%; branch 2 at q = (1/9, 1/7, 0), ×4, 11 cm⁻¹, 1.5 km/s, 43 ps, 1.8%; branch 1 at q = (0, 1/7, 1/5), ×4, 10 cm⁻¹, 1.2 km/s, 66 ps, 1.6%; branch 1 at q = (1/9, 0, 1/5), ×4, 8 cm⁻¹, 1.2 km/s, 62 ps, 1.6%. The modes nearest Γ also stand for the longer waves that the mesh misses, so their shares, and those of the lowest frequencies, depend on the mesh. The four-phonon rates are sampled at random, so the lifetime and share of a mode that is scattered mostly that way can be far off.", "It would be 68% higher without four-phonon scattering, the same with one isotope of each element, and 1% lower by relaxation times, which treat every collision as resisting the flow. Tunnelling between modes gives 18% of it, or 0.11 W/(m K), which is left out of the shares of the heat above. Our own correction for the longest sound waves, which phono3py's mesh samples poorly, gives 9% of the conductivity. In grains of 100 nm, whose walls scatter every phonon, it is 0.51 W/(m K), or 84% as much. Of the heat in those grains, tunnelling aside, half is carried below 35 cm⁻¹ and nine tenths below 87, and the lowest three branches carry 42%. With the bulk crystal's tunnelling, the conductivity within such a grain is 0.62 W/(m K) along a, 0.53 along b and 0.38 along c. Tunnelling isn't calculated again for the mean values without four-phonon scattering, with one isotope of each element and in grains, but is held at 0.11 W/(m K).", "By the fitted force constants, the lowest optical mode at Γ is 20 cm⁻¹, moving the atoms mostly along a, with 29% of its kinetic energy on Ag, 27% on Cd, 19% on Se and 15% on Te; and the lowest mode of the waves that double the cell, at the zone-boundary point q = (0, 0, 1), is 13 cm⁻¹, with 67% of its kinetic energy on Ag and 23% on Te. Under 40 cm⁻¹ the fit can be off by tens of cm⁻¹, and can hide a weak instability.", "At 300 K its phonons are strongly damped. Heat then also shifts their frequencies, which is left out, and can change the value by a third or more.", "A separate calculation of its harmonic spectrum, by frozen waves, found no imaginary mode at its own wavevectors."]}, "run_times": {"this_property": ["Drawing of randomly displaced supercells: 1 s on 4 vCPUs (AMD EPYC).", "r²SCAN+rVV10 single point, 182 runs: from 17 s (24 atoms, 32 k-points) to 1.7 min (40 atoms, 60 k-points) on 16 vCPUs, summing to 1.8 h.", "phono3py and FourPhonon, phonon Boltzmann transport with three-phonon scattering and randomly sampled four-phonon processes, after a fit of force constants to given forces (8 atoms, 1,260 three-phonon q-points): 4.4 min on 16 vCPUs (Intel Xeon).", "Together these used 30 vCPU-hours."]}}